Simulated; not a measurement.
{"formula": "Ba2SiS4", "space_group": "Pnma", "property": "Seebeck coefficient against doping and temperature", "of": {"carriers": "electrons"}, "method": {"name": "Boltzmann equation at a constant relaxation time, on HSE06's bands with spin–orbit coupling, as our own script fitted them to its levels and r²SCAN's", "program": "The DFT code and BoltzTraP2 26.3.1", "known_error": "In our only tests with gaps over 1 eV in r²SCAN, on three oxides and TiCoSb, whose gaps reach 2.2 eV, it fell short of all 14 measured coefficients, typically by a third. Our checks add no k-points between the lines that a note describes, so a value can occasionally be off by several times what they show, above all where many bands cross near an edge, as in a supercell."}, "notes": ["Each mass is that of one parabolic band with as many electrons and the same conductivity or Seebeck coefficient.", "The values without an axis are for grains of all orientations side by side.", "While one sign of carrier conducts, the coefficient depends on how the relaxation time changes with energy, and not on its length. The second set of values has scattering in proportion to the density of states, which in doped crystals missed measurements by more, nearly always falling short, and sometimes had the wrong sign.", "The highest power factor is sought among the dopings of 10¹⁷ to 10²¹ per cm³ that give the coefficient the carriers' own sign, and leave the Fermi level within 0.5 eV of the gap.", "Doping only moves the Fermi level in the static crystal's bands, which is crude at 10²¹ per cm³. Phonon drag and polarons are left out, and whether the crystal can be so doped or so heated isn't calculated.", "The remaining notes are on the crystal's structure and ground state.", "The gap in r²SCAN+rVV10 is typically 20 to 30% too narrow, by our tests."], "structure": {"cell": {"a": 8.924, "b": 6.758, "c": 12.035}, "sites": [["Ba", "4c", 0.0204, 0.25, 0.1709], ["Ba", "4c", 0.367, 0.25, 0.911], ["Si", "4c", 0.2677, 0.25, 0.5759], ["S", "4c", 0.003, 0.25, 0.9024], ["S", "4c", 0.1911, 0.25, 0.409], ["S", "8d", 0.1747, 0.5058, 0.6475]], "relaxed_in": "r²SCAN+rVV10", "starting_structure": "a calculated one from the Materials Project"}, "values": {"net_doping_per_cm3": [1e+18, 1e+19, 1e+20, 1e+21], "seebeck_coefficient_microvolt_per_K": {"300 K": [-539, -342, -158, -29], "600 K": [-625, -427, -234, -77], "900 K": [-684, -486, -291, -124]}, "seebeck_coefficient_with_scattering_by_density_of_states_microvolt_per_K": {"300 K": [-486, -291, -116, 22], "600 K": [-570, -372, -179, -5], "900 K": [-621, -422, -226, -44]}, "seebeck_coefficient_by_axis_microvolt_per_K": {"a": {"300 K": [-572, -375, -190, -59], "600 K": [-674, -476, -282, -131], "900 K": [-751, -553, -358, -191]}, "b": {"300 K": [-531, -334, -151, -20], "600 K": [-614, -416, -222, -64], "900 K": [-670, -472, -277, -107]}, "c": {"300 K": [-549, -352, -164, -30], "600 K": [-630, -432, -237, -70], "900 K": [-680, -482, -286, -109]}}, "conductivity_over_relaxation_time_1e18_per_ohm_m_s": {"300 K": [0.042, 0.42, 4.0, 24], "600 K": [0.034, 0.34, 3.2, 21], "900 K": [0.026, 0.25, 2.4, 17]}, "conductivity_over_relaxation_time_by_axis_1e18_per_ohm_m_s": {"a": {"300 K": [0.0099, 0.099, 1.1, 11], "600 K": [0.011, 0.11, 1.1, 11], "900 K": [0.011, 0.11, 1.1, 10]}, "b": {"300 K": [0.081, 0.8, 7.4, 38], "600 K": [0.061, 0.6, 5.7, 32], "900 K": [0.043, 0.43, 4.1, 27]}, "c": {"300 K": [0.036, 0.36, 3.6, 24], "600 K": [0.031, 0.31, 2.9, 19], "900 K": [0.023, 0.23, 2.2, 15]}}, "fermi_level_above_the_conduction_band_bottom_eV": {"300 K": [-0.1, -0.04, 0.04, 0.21], "600 K": [-0.26, -0.14, -0.01, 0.18], "900 K": [-0.45, -0.27, -0.08, 0.14]}, "conductivity_mass_in_electron_masses": {"300 K": [0.67, 0.67, 0.7, 1.2], "600 K": [0.83, 0.83, 0.87, 1.4], "900 K": [1.1, 1.1, 1.2, 1.6]}, "seebeck_mass_in_electron_masses": {"300 K": [1.4, 1.4, 1.4, 0.97], "600 K": [1.4, 1.4, 1.4, 1.3], "900 K": [1.5, 1.5, 1.5, 1.6]}, "highest_power_factor_over_relaxation_time_1e10_W_per_m_K2_s": {"300 K": 10, "600 K": 20, "900 K": 29}, "doping_at_that_power_factor_per_cm3": {"300 K": 1e+20, "600 K": 2e+20, "900 K": 5e+20}, "seebeck_coefficient_at_that_power_factor_microvolt_per_K": {"300 K": -150, "600 K": -170, "900 K": -170}, "gap_of_these_bands_eV": 4.08}, "ground_state": {"method": "r²SCAN+rVV10", "program": "dft", "energy_above_hull_meV_per_atom": 0, "magnetic_order": "none"}, "notes_on_the_results": {"notes": ["The bands are r²SCAN's, corrected by a fit to HSE06's own levels at 35 k-points. Near the edges the fit misses a point that is left out of it by about 5 meV, on average.", "The bands have a gap of 4.08 eV, against a gap of 3.54 eV in r²SCAN with spin–orbit coupling.", "The sums count the calculated bands' states within 1.2 eV of the band edges, with BoltzTraP2's limit on the Fermi function's argument (fd._FD_XMAX) set to 60. For the second set, our script finds the mean squared velocity at each energy in bins of 0.005 meV, on up to eight randomly shifted k-meshes.", "BoltzTraP2 interpolated the bands from 657 k-points that symmetry leaves distinct, and misses further points near the edges by about 1 meV. The crystal's lattice planes lie up to 12.0 Å apart, so each k-point near a band edge was put on a line of 16 across the zone, at right angles to those planes. As a check, the sums were repeated with lines of half as many, and with a Fourier series that is smoother from one line to the next, each time with other random shifts. That changes the given tables of Seebeck coefficients and conductivities by 3% or less, with a coefficient's size taken as at least 86 μV/K and at most 500."]}, "run_times": {"this_property": ["r²SCAN single point (28 atoms, 18 k-points): 14 s on 4 vCPUs (AMD EPYC).", "r²SCAN single point (28 atoms, 48 k-points): 10 s on 16 vCPUs (AMD EPYC).", "r²SCAN single point with band energies, 3 runs (28 atoms, 18 k-points): from 9 s (bands at 27 k-points) to 18 s (bands at 45 k-points) on 16 vCPUs (AMD EPYC), summing to 38 s.", "r²SCAN+SOC single point with band energies, 7 runs (28 atoms, 18 k-points): from 19 s (bands at 3 k-points) to 1.8 min (bands at 43 k-points) on 16 vCPUs (AMD EPYC), summing to 7.5 min.", "Gaussian-process model of a hybrid's correction to the bands, 3 runs: 2 s each on 4 vCPUs (AMD EPYC), summing to 6 s.", "HSE06+SOC single point with band energies, 5 runs (28 atoms, 8 k-points, bands at 6 k-points, light settings): 1.9 to 2.5 min each on 32 vCPUs (AMD EPYC), summing to 11 min.", "r²SCAN+SOC single point with band energies, 7 runs (28 atoms, 18 k-points, bands at 68 k-points): 2.2 to 8.5 min each on 16 vCPUs (Intel Xeon), summing to 30 min.", "BoltzTraP2, band interpolation and Boltzmann transport, 3 runs (28 atoms, 34 bands): from 26 s (343 irreducible k-points) to 29 s (657 irreducible k-points) on 4 vCPUs, summing to 83 s.", "Together these used 16 vCPU-hours."]}}